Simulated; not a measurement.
{"formula": "Ta2RuPt", "space_group": "I4/mmm", "property": "Mössbauer parameters", "of": {"nucleus": "99Ru"}, "method": {"name": "r²SCAN", "program": "dft", "known_error": "In our tests its isomer shifts missed 11 measured ones by 0.06 mm/s on average, of a range of 1.9."}, "notes": ["The parameters are for atoms at rest. Velocities are for the γ ray of 89.4 keV. The coupling is eQVzz, for the excited level's tabulated quadrupole moment Q of +231 mb (Stone, IAEA, INDC(NDS)-0833, 2021).", "The isomer shift is against Ru metal, from the density at the nucleus by a straight line that is fitted to the measured shifts of 11 sites. Four of those are complex ions, which we calculated in salts of our own choice. We haven't compared this nucleus's calculated couplings with measured ones.", "Spin–orbit coupling is left out, which can move the gradients at and beside Ta and Pt. In our tests it moved some heavy elements' by next to nothing, and Bi's in Bi₂Se₃ by over half."], "structure": {"cell": {"a": 4.066, "c": 7.705}, "sites": [["Ta", "4d", 0, 0.5, 0.25], ["Ru", "2a", 0, 0, 0], ["Pt", "2b", 0, 0, 0.5]], "relaxed_in": "r²SCAN", "starting_structure": "a calculated one from the Alexandria database"}, "values": {"sites": {"Ru": {"isomer_shift_mm_per_s": -0.07, "quadrupole_coupling_mm_per_s": -0.05, "Vzz_1e21_V_per_m2": -0.63, "asymmetry": 0, "Vzz_axis": "along c"}}}, "ground_state": {"method": "r²SCAN", "program": "dft", "energy_above_hull_meV_per_atom": 41, "magnetic_order": "none"}, "notes_on_the_results": {"notes": ["By Löwdin's projections, Ru's d orbitals hold 7.35 electrons, and dxy + dx²−y² − (dxz + dyz)/2 − dz² is +0.03, with z along the axis of Vzz. These counts move charge from anions to cations, so they compare only between sites with like neighbours, and to about 0.03 electron. A positive imbalance makes Vzz more positive, but uneven p orbitals, which aren't counted, often outweigh it."]}, "run_times": {"this_property": ["r²SCAN single point with electric field gradients (4 atoms, 16,000 k-points): 16 s on 16 vCPUs (AMD EPYC).", "r²SCAN single point with electric field gradients (4 atoms, 6,400 k-points): 26 s on 4 vCPUs (AMD EPYC).", "r²SCAN single point (4 atoms, 3,456 k-points): 18 s on 4 vCPUs (AMD EPYC).", "Together these used 7.2 vCPU-minutes."]}}